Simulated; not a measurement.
{"formula": "Rb3RuO5", "space_group": "P3_121", "property": "relaxed structure and formation energy", "method": {"name": "r²SCAN", "program": "dft", "known_error": "On oxides and halides in our tests, it missed measured formation enthalpies by 0.07 eV per atom and volumes by 1% on average. Its competing phases and elements may have used any of our builds. Put on one zero, their energies agreed within 0.13 meV per atom in nine of ten, but about one magnetic run in fifty ended in another state."}, "notes": ["A learned potential took the relaxation's first steps, and DFT finished it. No distortion of lower symmetry was looked for, except any that an order of spins or orbitals brings, so the crystal may be unstable against one.", "The hull is built from a list of measured and predicted phases of these elements, in the same method. Most of those were relaxed by a learned potential and then loosely by DFT, which in a few left the potential's cell as it was.", "In our tests the cohesive energies of 22 transition metals missed by 0.4 eV per atom on average, and a compound carries its elements' errors in proportion.", "A label such as Rb1 counts that element's sites, in the structure's order.", "The formation energy is relative to bcc Rb, hcp Ru and O₂ molecules.", "Our list of phases has no other structure of this formula, so none was compared.", "The calculation leaves out spin–orbit coupling, which is strong on Ru, and can change or remove the moments, and with them the order and any gap.", "r²SCAN can choose the wrong magnetic order, or give one to a crystal that really has none."], "caution": "Some of these results are doubtful; see the notes after them.", "values": {"formation_energy_eV_per_atom": -1.413, "energy_above_hull_meV_per_atom": 0, "cohesive_energy_eV_per_atom": 3.94, "band_gap_eV": 0.33, "gap_is_direct": true, "least_direct_gap_eV": 0.33, "density_g_per_cm3": 4.2, "volume_Å3_per_atom": 19.2, "magnetic_order": "ferrimagnetic", "kind_of_order_is_decided_in_this_method": false, "net_moment_μB_per_formula_unit": 0.33, "dimensions_of_bonding": 3, "is_polar": false, "nearest_neighbours_Å": {"Ru–O": 1.76, "Rb–O": 2.75}, "neighbours": {"Rb1": "6 O (2 at 2.75, 2 at 2.79 and 2 at 3.21 Å)", "Rb2": "9 O (6 at 2.80 to 3.00 and 3 at 3.42 to 3.51 Å) [1 more O at 4.03 Å]", "Ru": "5 O (1 at 1.76, 2 at 1.80 and 2 at 1.86 Å) [RuO₅ trigonal bipyramid]", "O1": "1 Ru at 1.76 Å and 4 Rb (2 at 2.80 and 2 at 3.21 Å)", "O2": "1 Ru at 1.80 Å and 5 Rb (3 at 2.75 to 2.85 and 2 at 3.50 to 3.51 Å)", "O3": "1 Ru at 1.86 Å and 5 Rb (4 at 2.79 to 3.00 and 1 at 3.42 Å)"}, "shortest_distances_of_other_pairs_Å": {"Rb–Ru": 3.68, "Rb–Rb": 3.68}, "lowest_mixture_of_other_formulas": [{"formula": "Rb2RuO4", "space_group": "Pnma", "share_of_atoms": 0.518, "formation_energy_eV_per_atom": -1.476, "structure_is_from": "the Materials Project"}, {"formula": "Rb4RuO5", "space_group": "P-1", "share_of_atoms": 0.37, "formation_energy_eV_per_atom": -1.461, "structure_is_by_analogy": true}, {"formula": "RbO2", "space_group": "Immm", "share_of_atoms": 0.111, "formation_energy_eV_per_atom": -0.936, "structure_is_by_analogy": true}], "energy_above_that_mixture_meV_per_atom": -2}, "structure": {"cell": {"a": 6.299, "c": 15.083}, "sites": [["Rb", "3a", 0.2842, 0, "1/3"], ["Rb", "6c", 0.0823, 0.3661, 0.9163], ["Ru", "3b", 0.3798, 0, "5/6"], ["O", "3b", 0.6591, 0, "5/6"], ["O", "6c", 0.1559, 0.8492, 0.9192], ["O", "6c", 0.2189, 0.7128, 0.7672]], "relaxed_in": "r²SCAN", "before_relaxation": {"source": "a guess, made by putting other elements into another crystal's structure, and relaxing or resizing it with learned potentials", "space_group": "P3_121", "cell": {"a": 6.308, "c": 15.07}, "sites": [["Rb", "3a", 0.2889, 0, "1/3"], ["Rb", "6c", 0.0762, 0.3674, 0.9163], ["Ru", "3b", 0.3731, 0, "5/6"], ["O", "3b", 0.6562, 0, "5/6"], ["O", "6c", 0.1504, 0.8492, 0.9184], ["O", "6c", 0.2296, 0.7136, 0.7663]]}}, "notes_on_the_results": {"notes": ["The relaxed crystal is itself among the listed phases, one built by analogy with a form of Na₃OsO₅.", "The magnetic order is undecided, since the lowest states are too close to rank with confidence.", "The band gap is direct, at a point near k = (0.3, 0.15, 0.48). Both edges of the gap belong to the majority spin. The valence bands are as high at L, to within 0.01 eV. Here k is in the reciprocal axes of the conventional cell.", "Without a U, the gap in r²SCAN of a compound with moments on an open d shell can be several times too narrow."]}, "run_times": {"relaxation_and_ground_state": ["The learned potential PET-MAD, first guess at the structure, which DFT may not use (27 atoms): 10 s on 4 vCPUs (AMD EPYC).", "r²SCAN single point, 4 runs (27 atoms): from 10 s (36 k-points, light settings) to 59 s (36 k-points, spin-polarised) on 4 vCPUs, summing to 1.9 min.", "r²SCAN single point, 8 runs (spin-polarised): from 9 s (54 atoms, 16 k-points, light settings) to 34 s (27 atoms, 72 k-points) on 16 vCPUs, summing to 3.0 min.", "r²SCAN relaxation (27 atoms, 50 k-points, spin-polarised, 7 steps): 38 s on 16 vCPUs (Intel Xeon).", "r²SCAN single point with band energies, 2 runs (27 atoms, 72 k-points, spin-polarised): 85 s (bands at 61 k-points) and 1.7 min (bands at 106 k-points) on 16 vCPUs.", "Together these used 1.9 vCPU-hours."]}}